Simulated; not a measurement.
{"formula": "K2Ag2GeS4", "space_group": "Fddd", "property": "effective masses", "method": {"name": "r²SCAN without spin–orbit coupling or phonons, as the bare bands' conductivity masses, averaged over each edge's carriers at 300 K", "program": "The DFT code and BoltzTraP2 26.3.1", "known_error": "In our tests against HSE06 with spin–orbit coupling, r²SCAN's mean masses were 8% off for the electrons of 12 semiconductors and 13% off for the holes of nine, which were mostly too light."}, "notes": ["A carrier's mass is the harmonic mean over directions.", "The distance to the next band is the least at one k-point, among the states within 0.1 eV of the edge.", "The remaining notes are on the crystal's structure and ground state.", "The crystal's relaxation began in space group C2/c with 18 atoms in the primitive cell, and ended within 0.03 Å of the higher symmetry of space group Fddd.", "r²SCAN puts Cu's and Ag's filled d levels too high, so such a compound's gap is typically 0.6 to 1.1 eV too narrow, and can close."], "structure": {"origin_choice": 2, "cell": {"a": 6.378, "b": 13.378, "c": 21.075}, "sites": [["K", "16g", 0.125, 0.125, 0.3123], ["Ag", "16g", 0.125, 0.125, 0.5516], ["Ge", "8a", 0.125, 0.125, 0.125], ["S", "32h", 0.0668, 0.273, 0.4357]], "relaxed_in": "r²SCAN", "starting_structure": "a measured one from the Crystallography Open Database"}, "values": {"electron_mass_mₑ": 0.32, "electron_masses_by_direction_mₑ": {"along c": 0.28, "along b": 0.32, "along a": 0.36}, "electron_density_of_states_mass_mₑ": 0.31, "effective_density_of_conduction_states_at_300_K_per_cm3": 4.3e+18, "conduction_bottom_at": "Γ", "distance_to_the_next_conduction_band_eV": 0.78, "hole_mass_mₑ": 1.1, "hole_masses_by_direction_mₑ": {"along c": 0.52, "along b": 1.8, "along a": 4.6}, "hole_density_of_states_mass_mₑ": 1.9, "effective_density_of_valence_states_at_300_K_per_cm3": 6.7e+19, "valence_top_at": "Γ", "distance_to_the_next_valence_band_eV": 0.13}, "ground_state": {"method": "r²SCAN", "program": "dft", "energy_above_hull_meV_per_atom": 0, "magnetic_order": "none"}, "run_times": {"this_property": ["r²SCAN single point with band energies, 6 runs (18 atoms, 24 k-points): from 12 s (bands at 39 k-points) to 43 s (bands at 320 k-points) on 16 vCPUs (AMD EPYC), summing to 2.6 min.", "BoltzTraP2, band interpolation and Boltzmann transport (18 atoms, 4 bands, 629 irreducible k-points): 14 s on 4 vCPUs (Intel Xeon).", "Together these used 43 vCPU-minutes."]}}